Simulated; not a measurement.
{"formula": "Cs2RhBr4F2", "space_group": "I4/mmm", "property": "band gap", "method": {"name": "HSE06, without phonons or spin–orbit coupling", "program": "dft", "known_error": "In our one test on a magnet of a 4d or 5d metal HSE06's gap was about 2 eV wider than the measured one, and in 44 magnetic insulators of 3d metals it missed by 0.7 eV on average."}, "notes": ["The least direct gap is taken within one spin.", "An atomic sphere holds only a third to three quarters of a 4d or 5d ion's spin.", "Coordinates of k are in the reciprocal axes of the conventional cell.", "The remaining notes are on the crystal's structure and ground state.", "r²SCAN+rVV10 can choose the wrong magnetic order, or give one to a crystal that really has none."], "caution": "The crystal's structure or ground state is in some doubt; see the notes after the results.", "values": {"band_gap_eV": 1.18, "gap_type": "indirect", "valence_top_at": "Γ", "conduction_bottom_at": "zone-boundary point k = (0.5, 0.5, 0)", "least_direct_gap_eV": 1.27, "least_direct_gap_at": "Γ", "sizes_of_the_largest_moments_within_atomic_spheres_μB": {"Rh": 0.63}}, "structure": {"cell": {"a": 7.225, "c": 10.479}, "sites": [["Cs", "4d", 0, 0.5, 0.25], ["Rh", "2a", 0, 0, 0], ["Br", "8h", 0.2426, 0.2426, 0], ["F", "4e", 0, 0, 0.1833]], "relaxed_in": "r²SCAN+rVV10", "starting_structure": "a calculated one, made by putting other elements into a structure from the Materials Project or the Crystallography Open Database and relaxing it with the learned potential PET-OMat"}, "ground_state": {"method": "r²SCAN+rVV10", "program": "dft", "energy_above_hull_meV_per_atom": 75, "band_gap_eV": 0.17, "magnetic_order": "ferromagnetic", "kind_of_order_is_decided_in_this_method": false}, "notes_on_the_results": {"notes": ["Both edges belong to the minority spin.", "The remaining notes are on the crystal's structure and ground state.", "The magnetic order is undecided, since the lowest states are too close to rank with confidence.", "A distortion to a lower symmetry strains the crystal by up to 1.3% and shifts atoms by up to 0.02 Å, which is averaged out in the structure that is given.", "The ground state leaves out spin–orbit coupling, which is strong on Rh, and can change or remove the moments, and with them the order and any gap."]}, "run_times": {"this_property": ["HSE06 single point with band energies, 2 runs (9 atoms, 3×3×3 k-mesh, bands at 4 k-points, spin-polarised): 31 to 33 s each on 16 vCPUs (Intel Xeon)."]}}